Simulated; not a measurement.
{"reaction": "Te(nPr)2 → Te(nPr) + nPr", "what": "Loss of nPr from dipropyltellurium as a radical, in the gas", "ligands": {"nPr": "propyl"}, "about": "Each species is calculated as one uncharged molecule in vacuum, in its lowest form found, whatever its form in a real solid, liquid or vapour. Molecules are chosen to fill series, and some have never been made.", "series": ["Loss of nPr from M(nPr)2 as a radical, in the gas", "Loss of X from TeX2 as a radical, in the gas", "Loss of nPr from Te(nPr)Z as a radical, in the gas"], "method": {"program": "The DFT code, in Gaussian basis sets, with all electrons and scalar relativity (X2C).", "structures": "Shapes, conformers and spins were searched with the learned potential OrbMol-v2. The lowest few of each spin were then relaxed in PBE0-D3(BJ), which also gave the harmonic vibrations. That used x2c-TZVPPall on C and H, and the energies' basis on other atoms.", "energies": "Single points on those structures, each with a search for lower electronic states, in x2c-TZVPPall (quadruple zeta from K on) with added diffuse functions, and with no counterpoise correction. Open shells are unrestricted, and so is a singlet where that lowers it. Each species has the spin that is lowest in ωB97M-V, which is the main method. ωB97M(2) is a double hybrid.", "CCSD(T)": "On restricted Hartree–Fock orbitals, in x2c-TZVPPall, plus MP2's change on going to x2c-QZVPPall with added diffuse functions. Hf to Hg instead have cc-pwCVTZ-PP and cc-pwCVQZ-PP, with core potentials. The valence is correlated, with any shells just under it, and the rest is frozen. It isn't extrapolated to a complete basis.", "thermal_terms": "An ideal gas at 1 bar, of rigid rotors with PBE0-D3(BJ)'s unscaled harmonic vibrations. The entropy of modes under about 100 cm⁻¹ is damped by Grimme's formula. Only one conformer counts, so entropies and free energies of floppy molecules are rough. All the methods share these terms, and the spin–orbit shift.", "charges_and_bond_orders": "Intrinsic charges and spin populations come from the DFT code's own form of intrinsic atomic orbitals, and bond orders are Wiberg–Mayer indices in similar orbitals.", "spin_orbit_coupling": "Its shift is that of self-consistent two-component PBE0, in a triple-zeta basis with spin–orbit core potentials on heavy atoms. A light degenerate radical has its first-order lowering instead, and a free F, Cl or Br atom has its hydride's shift plus that lowering (an atom's from the DFT code's built-in PBE atom)."}, "check_against_measurements": "On 36 measured main-group bond enthalpies (nearly all to H, halogens or alkyls, and none of them to Ga or In), ωB97M-V is off by a mean of 10 kJ/mol (3.1%), and passes the marks that were set beforehand. Its changes between like molecules are 18% off, and 40 of the 40 clear ones have the right sign. The other methods' mean errors are PBE0-D3(BJ) 4.7% on 39, r²SCAN-D4 5.4% on 39, ωB97M(2) 3.3%, CCSD(T) 3.3% on 38. Cases that the two ωB97M functionals were probably fitted to don't count for those.", "check_of_the_search": "Of 139 random reactions that were searched again, with 2.5 times the effort and other random starts, 0 of 263 species and 2 of 32 saddles came out over 4 kJ/mol lower. The largest fall in a barrier was 41 kJ/mol (13%). The reaction enthalpies moved by a mean of 0.1 kJ/mol (0.04%). That leaves out 1 whose repeat hadn't ended.", "products_less_reactants": {"enthalpy_at_298_K_kJ_per_mol": {"ωB97M-V": 213.5, "PBE0-D3(BJ)": 211.8, "r²SCAN-D4": 195.7, "ωB97M(2)": 225.4, "CCSD(T)": 222.4}, "agreement": "The 5 values agree on its sign. They span 30 kJ/mol, or 14% of ωB97M-V's.", "its_parts_kJ_per_mol": {"ωB97M-V electronic energy": 249.2, "spin–orbit shift": -20.6, "PBE0-D3(BJ) zero-point energy": -17.2, "heating to 298 K": 2.1}, "PBE0-D3(BJ)_entropy_at_298_K_J_per_mol_K": 197, "ωB97M-V_Gibbs_energy_at_1_bar_kJ_per_mol": {"298 K": 155, "500 K": 113, "700 K": 71}, "D3(BJ)_dispersion's_part_of_PBE0's_value_kJ_per_mol": 13.2}, "the_broken_bond_in_PBE0-D3(BJ)": {"ligand": "nPr", "distances_Å": {"Te–C": 2.148}, "bond_order": 0.97, "relaxed_force_constant_N_per_m": 208, "ligand's_intrinsic_charge_e": -0.12, "ligand's_Bader_charge_e": -0.19, "electronic_energy_to_part_the_unrelaxed_fragments_kJ_per_mol": 278, "their_relaxation_afterwards_kJ_per_mol": {"the rest": -2, "the ligand": -29}}, "ceilings_on_the_rate": {"method": "A rough ceiling, as no path was searched: the equilibrium constant, times the rate at which the two products would rejoin if every collision of hard spheres 5 Å across did so, and at most kT/h. A barrier to rejoining, a change of spin or the need to line up makes the real rate lower, perhaps by powers of ten. It's the forward rate alone, in the high-pressure limit, so a small molecule at a reactor's pressure can be far slower, and a surface far faster. The rates aren't checked against measurements, and an error of 10 kJ/mol changes one 8-fold at 300 °C. The methods share their entropies, whose error can be tenfold too, and isn't in the spread.", "200 °C": {"log10_of_the_rate_per_s": {"ωB97M-V": -3.3, "PBE0-D3(BJ)": -3.1, "r²SCAN-D4": -1.3, "ωB97M(2)": -4.6, "CCSD(T)": -4.2}, "spread_across_methods_in_powers_of_ten": 3.3, "in_ωB97M-V": {"set_by": "the products' parting", "ΔH_kJ_per_mol": 213, "log10_of_the_prefactor_of_exp(−ΔH/RT)_per_s": 20.3}}, "300 °C": {"log10_of_the_rate_per_s": {"ωB97M-V": 0.9, "PBE0-D3(BJ)": 1.0, "r²SCAN-D4": 2.5, "ωB97M(2)": -0.2, "CCSD(T)": 0.1}, "spread_across_methods_in_powers_of_ten": 2.7, "in_ωB97M-V": {"set_by": "the products' parting", "ΔH_kJ_per_mol": 212, "log10_of_the_prefactor_of_exp(−ΔH/RT)_per_s": 20.2}}, "400 °C": {"log10_of_the_rate_per_s": {"ωB97M-V": 3.8, "PBE0-D3(BJ)": 3.9, "r²SCAN-D4": 5.2, "ωB97M(2)": 2.9, "CCSD(T)": 3.1}, "spread_across_methods_in_powers_of_ten": 2.3, "in_ωB97M-V": {"set_by": "the products' parting", "ΔH_kJ_per_mol": 211, "log10_of_the_prefactor_of_exp(−ΔH/RT)_per_s": 20.2}}}, "species": [{"species": "Te(nPr)2", "name": "dipropyltellurium", "formula": "C6H14Te", "spin": "singlet", "starts_relaxed": {"by the learned potential": 32, "by DFT, until clearly higher": 3}, "in_PBE0-D3(BJ)": {"bonds_to_the_centre": [{"ligand": "nPr", "count": 2, "distances_Å": {"Te–C": 2.148}, "bond_order": 0.97, "relaxed_force_constant_N_per_m": 208, "ligand's_intrinsic_charge_e": -0.12}], "angles_degrees": {"C–Te–C": [96]}, "centre's_charge_e": {"intrinsic": 0.24, "Bader": 0.38}, "dipole_moment_D": 1.69, "highest_filled_level_eV": -5.61, "orbital_gap_eV": 5.17, "zero_point_energy_kJ_per_mol": 493.4, "entropy_at_298_K_J_per_mol_K": 426, "strongest_harmonic_infrared_bands_[cm⁻¹,km/mol]": [[1493, 30], [3043, 77], [3071, 34], [3118, 94], [3129, 47]], "atoms_Å": "Te 0.000 0.000 0.000; C 2.223 2.937 -2.568; C 1.192 1.907 -2.130; C 1.409 1.464 -0.698; H 2.183 3.827 -1.935; H 2.054 3.254 -3.599; H 3.235 2.532 -2.505; H 0.189 2.331 -2.238; H 1.226 1.035 -2.789; H 2.381 0.981 -0.575; H 1.376 2.307 -0.007; C -3.015 3.327 0.052; C -1.753 2.530 0.347; C -1.745 1.196 -0.371; H -3.115 3.524 -1.018; H -3.007 4.288 0.569; H -3.907 2.783 0.372; H -1.654 2.364 1.423; H -0.878 3.115 0.047; H -2.577 0.566 -0.046; H -1.835 1.320 -1.450"}}, {"species": "Te(nPr)", "name": "propyltellurium", "formula": "C3H7Te", "spin": "doublet", "⟨S²⟩_in_ωB97M-V": 0.753, "starts_relaxed": {"by the learned potential": 24, "by DFT, until clearly higher": 2}, "in_PBE0-D3(BJ)": {"bonds_to_the_centre": [{"ligand": "nPr", "count": 1, "distances_Å": {"Te–C": 2.149}, "bond_order": 1.0, "relaxed_force_constant_N_per_m": 200, "ligand's_intrinsic_charge_e": -0.09}], "centre's_charge_e": {"intrinsic": 0.09, "Bader": 0.16}, "centre's_intrinsic_spin_population": 1.0, "dipole_moment_D": 1.58, "highest_filled_level_eV": -5.88, "orbital_gap_eV": 2.24, "zero_point_energy_kJ_per_mol": 244.6, "entropy_at_298_K_J_per_mol_K": 336, "strongest_harmonic_infrared_bands_[cm⁻¹,km/mol]": [[1302, 14], [3025, 29], [3037, 19], [3109, 45], [3126, 28]], "atoms_Å": "Te 0.000 0.000 0.000; C -0.276 3.323 1.247; C -0.390 2.157 2.211; C -1.069 0.945 1.607; H -1.260 3.629 0.884; H 0.191 4.187 1.720; H 0.331 3.048 0.380; H 0.602 1.876 2.575; H -0.968 2.466 3.090; H -1.205 0.143 2.337; H -2.057 1.187 1.210"}}, {"species": "nPr", "name": "propyl radical", "formula": "C3H7", "smiles": "[CH2]CC", "spin": "doublet", "⟨S²⟩_in_ωB97M-V": 0.753}], "run_times": ["search over shapes, conformers and spins, with the learned potential OrbMol-v2, 3 runs (10 to 21 atoms): 22 to 124 s each on 4 vCPUs (AMD EPYC).", "PBE0-D3(BJ) relaxations and vibrations, in the DFT code (21 atoms): 511 s on 8 vCPUs (Intel Xeon).", "single points in four functionals, with PBE0's charges and bond orders, in the DFT code (21 atoms): 152 s on 8 vCPUs (AMD EPYC).", "PBE0-D3(BJ) relaxations and vibrations, in the DFT code, 2 runs (10 to 11 atoms): 15 to 233 s each on 4 vCPUs (AMD EPYC).", "single points in four functionals, with PBE0's charges and bond orders, in the DFT code, 2 runs (10 to 11 atoms): 35 to 192 s each on 4 vCPUs (AMD EPYC).", "PBE0 single points without and with spin–orbit coupling, in the DFT code (21 atoms): 14 s on 8 vCPUs (AMD EPYC).", "CCSD(T) in a triple-zeta basis, and MP2 in a quadruple-zeta one, in the DFT code (21 atoms): 253 s on 32 vCPUs (AMD EPYC).", "PBE0 single points without and with spin–orbit coupling, in the DFT code, 2 runs (10 to 11 atoms): 13 to 75 s each on 4 vCPUs (AMD EPYC).", "CCSD(T) in a triple-zeta basis, and MP2 in a quadruple-zeta one, in the DFT code (11 atoms): 187 s on 16 vCPUs (AMD EPYC).", "CCSD(T) in a triple-zeta basis, and MP2 in a quadruple-zeta one, in the DFT code (10 atoms): 22 s on 8 vCPUs (AMD EPYC).", "PBE0-D3(BJ) single points of the two unrelaxed fragments, in the DFT code (11 atoms): 18 s on 4 vCPUs (AMD EPYC)."]}